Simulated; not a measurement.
{"series": "Quadrupole couplings: added H atoms in amorphous In–Ga–Zn oxides with In:Zn = 1:2", "what_changes": "Ga's share of the cations, and the rate of cooling where the members' names differ in it", "about": "These values are gathered from the members' own records, and the series may have further members that aren't given here. A pair of members is compared in the methods that have both. The methods disagree on it if two put it in opposite orders, each by more than any stated margin, and it's otherwise too close to tell if one is within that margin. Signs are counted likewise. A percentage is null where the mean size is within the margin. Agreement between methods doesn't show that they're right.", "quantities": [{"quantity": "the mean over a film of the size of ²H's C_Q at a hydroxyl's H at charge +1, in MHz", "methods_and_checks": ["Plane-wave PAW DFT in VASP 6.6.1, with the potentials In_d, Ga_d_GW, Zn, O and H, at 450 eV, in a periodic amorphous cell of about 72 metal atoms, made self-consistent at the one k-point (¼, ¼, ¼). Each run begins with a rough one in PBEsol, which in a charged cell gives a BRMIX warning, as it starts from neutral atoms. Every run is a single point at a structure that r²SCAN relaxed in our DFT code, in a cell that a learned potential had quenched. A defect's structure is a minimum from a search about one site. It needn't be the lowest there, nor its charge the stable one. The cell has one defect for about 100 O, and a uniform background cancels any charge. Its O are matched to the perfect film's by the least movement, which also names any vacant site, and a distance from the defect is from the nearest of that site and its H. r²SCAN and LAK are meta-GGAs, and HSE06 is a screened hybrid. A quadrupole coupling, as NMR sees it, is C_Q = eQV_zz/h, where V_zz is the largest principal value in size of the electric field gradient at the nucleus, with the atoms at rest and no spin. η is that tensor's asymmetry, from 0 to 1, and near 1 the sign of C_Q means little. Q is 2.85783 for ²H, −25.58 for ¹⁷O, 772 for ¹¹⁵In, 107 for ⁷¹Ga and 122 for ⁶⁷Zn, in mb (Pyykkö, Mol. Phys. 116, 1328, 2018), the last good to 8%. The cores are frozen, so their polarisation is left out. The atoms described are any H, any hydroxyl's O, the nearest metal to any H on metal and, where electrons are trapped, the nearby metal or pair of metals whose spheres gain most s electrons in r²SCAN. Beside an H, those must also match the metals that hold the electrons in our DFT code. If that leaves no O or no metal, the most changed one is added, which is that within 4 Å whose 1s level the defect moves most, up or down. In, Ga and Zn count as bonded to O within 2.65, 2.35 and 2.5 Å, and to H within 2.45, 2.2 and 2.25, and H to O within 1.3. Against PySCF's r²SCAN with all electrons in 11 small molecules, the gradients at In, Ga and Zn were on average 10 to 12% too small with the usual potentials, and 2 to 4% with semicore ones, which free the next s and p shells. With either they were about 4% too small at O, and 3% too large at H. In four cells of amorphous InGaZnO₄, semicore potentials raised In's by 10%, Ga's by 9% and Zn's by 4%. No value here is corrected for that. In five defects' cells with the usual potentials, a cutoff of 600 eV or four k-points moved an element's in r²SCAN by under 1% on average. No larger cell was tried, and no second code has repeated a film. Against seven measured couplings of Zn, Ga and O in crystalline oxides and hydroxides, r²SCAN's median miss was 20%, which misses our bar of 15%, LAK's 20% and HSE06's 18%. r²SCAN's were 20 to 26% too small at three Ga, 43% at the one Zn, and up to 17% too large at three O. With semicore potentials, which we tried afterwards, its median miss was 18%. We found none at In or H, or in a film. Sites with no such form, which can be most of them, give no value. Two sites that lead to one form count once, and a quantity is over those that have it in all its methods. The methods share their atoms, so they can agree on a difference that is only the sample's scatter."], "members": [{"member": "In:Ga:Zn = 1:0:2, cooled at 10 K/ps", "note": "Over 27 values, with a standard error of about 0.012. In 4, the form lies over another that a wider search found at its site. In 1, the form relaxes to another structure in HSE06. In 5, the form leaves a lasting rearrangement of the film.", "r²SCAN": 0.227, "LAK": 0.225, "HSE06": 0.228}, {"member": "In:Ga:Zn = 1:1:2, cooled at 30 K/ps", "note": "Over 34 values, with a standard error of about 0.008. In 3, the form lies over another that a wider search found at its site. In 7, the form leaves a lasting rearrangement of the film.", "r²SCAN": 0.237, "LAK": 0.236, "HSE06": 0.238}, {"member": "In:Ga:Zn = 1:3:2, cooled at 10 K/ps", "note": "Over 35 values, with a standard error of about 0.007. In 4, the form lies over another that a wider search found at its site. In 4, the form leaves a lasting rearrangement of the film.", "r²SCAN": 0.242, "LAK": 0.241, "HSE06": 0.243}], "agreement": {"margin": 0.018, "all methods": {"on_each_member's_sign": {"agree": 3, "disagree": 0}, "on_each_pair's_order": {"agree": 0, "disagree": 0, "too_close_to_tell": 3}}, "LAK against r²SCAN": {"on_each_member's_sign": {"agree": 3, "disagree": 0}, "on_each_pair's_order": {"agree": 0, "disagree": 0, "too_close_to_tell": 3}, "mean_difference": -0.00133, "mean_absolute_difference_as_percent_of_the_mean_size": 0.6, "mean_absolute_difference_in_changes_between_members_as_percent_of_their_mean_size": null}, "HSE06 against r²SCAN": {"on_each_member's_sign": {"agree": 3, "disagree": 0}, "on_each_pair's_order": {"agree": 0, "disagree": 0, "too_close_to_tell": 3}, "mean_difference": 0.001, "mean_absolute_difference_as_percent_of_the_mean_size": 0.4, "mean_absolute_difference_in_changes_between_members_as_percent_of_their_mean_size": null}}}, {"quantity": "the mean over a film of the size of ²H's C_Q at a hydroxyl's H at charge −1 (with two electrons trapped on metals), in MHz", "methods_and_checks": ["Plane-wave PAW DFT in VASP 6.6.1, with the potentials In_d, Ga_d_GW, Zn, O and H, at 450 eV, in a periodic amorphous cell of about 72 metal atoms, made self-consistent at the one k-point (¼, ¼, ¼). Each run begins with a rough one in PBEsol, which in a charged cell gives a BRMIX warning, as it starts from neutral atoms. Every run is a single point at a structure that r²SCAN relaxed in our DFT code, in a cell that a learned potential had quenched. A defect's structure is a minimum from a search about one site. It needn't be the lowest there, nor its charge the stable one. The cell has one defect for about 100 O, and a uniform background cancels any charge. Its O are matched to the perfect film's by the least movement, which also names any vacant site, and a distance from the defect is from the nearest of that site and its H. r²SCAN and LAK are meta-GGAs, and HSE06 is a screened hybrid. A quadrupole coupling, as NMR sees it, is C_Q = eQV_zz/h, where V_zz is the largest principal value in size of the electric field gradient at the nucleus, with the atoms at rest and no spin. η is that tensor's asymmetry, from 0 to 1, and near 1 the sign of C_Q means little. Q is 2.85783 for ²H, −25.58 for ¹⁷O, 772 for ¹¹⁵In, 107 for ⁷¹Ga and 122 for ⁶⁷Zn, in mb (Pyykkö, Mol. Phys. 116, 1328, 2018), the last good to 8%. The cores are frozen, so their polarisation is left out. The atoms described are any H, any hydroxyl's O, the nearest metal to any H on metal and, where electrons are trapped, the nearby metal or pair of metals whose spheres gain most s electrons in r²SCAN. Beside an H, those must also match the metals that hold the electrons in our DFT code. If that leaves no O or no metal, the most changed one is added, which is that within 4 Å whose 1s level the defect moves most, up or down. In, Ga and Zn count as bonded to O within 2.65, 2.35 and 2.5 Å, and to H within 2.45, 2.2 and 2.25, and H to O within 1.3. Against PySCF's r²SCAN with all electrons in 11 small molecules, the gradients at In, Ga and Zn were on average 10 to 12% too small with the usual potentials, and 2 to 4% with semicore ones, which free the next s and p shells. With either they were about 4% too small at O, and 3% too large at H. In four cells of amorphous InGaZnO₄, semicore potentials raised In's by 10%, Ga's by 9% and Zn's by 4%. No value here is corrected for that. In five defects' cells with the usual potentials, a cutoff of 600 eV or four k-points moved an element's in r²SCAN by under 1% on average. No larger cell was tried, and no second code has repeated a film. Against seven measured couplings of Zn, Ga and O in crystalline oxides and hydroxides, r²SCAN's median miss was 20%, which misses our bar of 15%, LAK's 20% and HSE06's 18%. r²SCAN's were 20 to 26% too small at three Ga, 43% at the one Zn, and up to 17% too large at three O. With semicore potentials, which we tried afterwards, its median miss was 18%. We found none at In or H, or in a film. Sites with no such form, which can be most of them, give no value. Two sites that lead to one form count once, and a quantity is over those that have it in all its methods. The methods share their atoms, so they can agree on a difference that is only the sample's scatter."], "members": [{"member": "In:Ga:Zn = 1:0:2, cooled at 10 K/ps", "note": "Over 29 values, with a standard error of about 0.009. In 24, the form is shallow in r²SCAN, and may ionise in a larger cell. In 7, the form lies over another that a wider search found at its site. In 29, the form is of a sort that in HSE06 is almost never as stable as charge +1, except in Ga-rich films with no In. In 17, the form leaves a lasting rearrangement of the film.", "r²SCAN": 0.247, "LAK": 0.246, "HSE06": 0.248}, {"member": "In:Ga:Zn = 1:1:2, cooled at 30 K/ps", "note": "Over 33 values, with a standard error of about 0.009. In 20, the form leaves a lasting rearrangement of the film. In 33, the form is of a sort that in HSE06 is almost never as stable as charge +1, except in Ga-rich films with no In. In 1, the form relaxes to another structure in HSE06. In 17, the form is shallow in r²SCAN, and may ionise in a larger cell. In 8, the form lies over another that a wider search found at its site.", "r²SCAN": 0.235, "LAK": 0.233, "HSE06": 0.236}, {"member": "In:Ga:Zn = 1:3:2, cooled at 10 K/ps", "note": "Over 33 values, with a standard error of about 0.008. In 33, the form is of a sort that in HSE06 is almost never as stable as charge +1, except in Ga-rich films with no In. In 13, the form leaves a lasting rearrangement of the film. In 5, the form is shallow in r²SCAN, and may ionise in a larger cell. In 8, the form lies over another that a wider search found at its site.", "r²SCAN": 0.25, "LAK": 0.249, "HSE06": 0.251}], "agreement": {"margin": 0.013, "all methods": {"on_each_member's_sign": {"agree": 3, "disagree": 0}, "on_each_pair's_order": {"agree": 1, "disagree": 0, "too_close_to_tell": 2}}, "LAK against r²SCAN": {"on_each_member's_sign": {"agree": 3, "disagree": 0}, "on_each_pair's_order": {"agree": 1, "disagree": 0, "too_close_to_tell": 2}, "mean_difference": -0.00133, "mean_absolute_difference_as_percent_of_the_mean_size": 0.5, "mean_absolute_difference_in_changes_between_members_as_percent_of_their_mean_size": null}, "HSE06 against r²SCAN": {"on_each_member's_sign": {"agree": 3, "disagree": 0}, "on_each_pair's_order": {"agree": 1, "disagree": 0, "too_close_to_tell": 2}, "mean_difference": 0.001, "mean_absolute_difference_as_percent_of_the_mean_size": 0.4, "mean_absolute_difference_in_changes_between_members_as_percent_of_their_mean_size": null}}}, {"quantity": "the mean over a film of the size of ²H's C_Q at an H on metal at charge −1, in MHz", "methods_and_checks": ["Plane-wave PAW DFT in VASP 6.6.1, with the potentials In_d, Ga_d_GW, Zn, O and H, at 450 eV, in a periodic amorphous cell of about 72 metal atoms, made self-consistent at the one k-point (¼, ¼, ¼). Each run begins with a rough one in PBEsol, which in a charged cell gives a BRMIX warning, as it starts from neutral atoms. Every run is a single point at a structure that r²SCAN relaxed in our DFT code, in a cell that a learned potential had quenched. A defect's structure is a minimum from a search about one site. It needn't be the lowest there, nor its charge the stable one. The cell has one defect for about 100 O, and a uniform background cancels any charge. Its O are matched to the perfect film's by the least movement, which also names any vacant site, and a distance from the defect is from the nearest of that site and its H. r²SCAN and LAK are meta-GGAs, and HSE06 is a screened hybrid. A quadrupole coupling, as NMR sees it, is C_Q = eQV_zz/h, where V_zz is the largest principal value in size of the electric field gradient at the nucleus, with the atoms at rest and no spin. η is that tensor's asymmetry, from 0 to 1, and near 1 the sign of C_Q means little. Q is 2.85783 for ²H, −25.58 for ¹⁷O, 772 for ¹¹⁵In, 107 for ⁷¹Ga and 122 for ⁶⁷Zn, in mb (Pyykkö, Mol. Phys. 116, 1328, 2018), the last good to 8%. The cores are frozen, so their polarisation is left out. The atoms described are any H, any hydroxyl's O, the nearest metal to any H on metal and, where electrons are trapped, the nearby metal or pair of metals whose spheres gain most s electrons in r²SCAN. Beside an H, those must also match the metals that hold the electrons in our DFT code. If that leaves no O or no metal, the most changed one is added, which is that within 4 Å whose 1s level the defect moves most, up or down. In, Ga and Zn count as bonded to O within 2.65, 2.35 and 2.5 Å, and to H within 2.45, 2.2 and 2.25, and H to O within 1.3. Against PySCF's r²SCAN with all electrons in 11 small molecules, the gradients at In, Ga and Zn were on average 10 to 12% too small with the usual potentials, and 2 to 4% with semicore ones, which free the next s and p shells. With either they were about 4% too small at O, and 3% too large at H. In four cells of amorphous InGaZnO₄, semicore potentials raised In's by 10%, Ga's by 9% and Zn's by 4%. No value here is corrected for that. In five defects' cells with the usual potentials, a cutoff of 600 eV or four k-points moved an element's in r²SCAN by under 1% on average. No larger cell was tried, and no second code has repeated a film. Against seven measured couplings of Zn, Ga and O in crystalline oxides and hydroxides, r²SCAN's median miss was 20%, which misses our bar of 15%, LAK's 20% and HSE06's 18%. r²SCAN's were 20 to 26% too small at three Ga, 43% at the one Zn, and up to 17% too large at three O. With semicore potentials, which we tried afterwards, its median miss was 18%. We found none at In or H, or in a film. Sites with no such form, which can be most of them, give no value. Two sites that lead to one form count once, and a quantity is over those that have it in all its methods. The methods share their atoms, so they can agree on a difference that is only the sample's scatter."], "members": [{"member": "In:Ga:Zn = 1:0:2, cooled at 10 K/ps", "note": "Over 28 values, with a standard error of about 0.003. In 8, the form leaves a lasting rearrangement of the film. In 28, the form is of a sort that usually isn't the lowest at this charge. In 2, the form is shallow in r²SCAN, and may ionise in a larger cell. In 2, the form relaxes to another structure in HSE06.", "r²SCAN": 0.053, "LAK": 0.055, "HSE06": 0.054}, {"member": "In:Ga:Zn = 1:1:2, cooled at 30 K/ps", "note": "Over 33 values, with a standard error of about 0.004. In 33, the form is of a sort that usually isn't the lowest at this charge. In 13, the form leaves a lasting rearrangement of the film. In 1, the form lies over another that a wider search found at its site.", "r²SCAN": 0.06, "LAK": 0.063, "HSE06": 0.062}, {"member": "In:Ga:Zn = 1:3:2, cooled at 10 K/ps", "note": "Over 31 values, with a standard error of about 0.003. In 31, the form is of a sort that usually isn't the lowest at this charge. In 1, the form relaxes to another structure in HSE06. In 8, the form leaves a lasting rearrangement of the film. In 1, the form lies over another that a wider search found at its site.", "HSE06": 0.06}]}, {"quantity": "the mean over a film of the size of ¹¹⁵In's C_Q at a metal with a share of the trapped electrons at charge −1 (with two electrons trapped on metals), in MHz", "methods_and_checks": ["Plane-wave PAW DFT in VASP 6.6.1, with the potentials In_d, Ga_d_GW, Zn, O and H, at 450 eV, in a periodic amorphous cell of about 72 metal atoms, made self-consistent at the one k-point (¼, ¼, ¼). Each run begins with a rough one in PBEsol, which in a charged cell gives a BRMIX warning, as it starts from neutral atoms. Every run is a single point at a structure that r²SCAN relaxed in our DFT code, in a cell that a learned potential had quenched. A defect's structure is a minimum from a search about one site. It needn't be the lowest there, nor its charge the stable one. The cell has one defect for about 100 O, and a uniform background cancels any charge. Its O are matched to the perfect film's by the least movement, which also names any vacant site, and a distance from the defect is from the nearest of that site and its H. r²SCAN and LAK are meta-GGAs, and HSE06 is a screened hybrid. A quadrupole coupling, as NMR sees it, is C_Q = eQV_zz/h, where V_zz is the largest principal value in size of the electric field gradient at the nucleus, with the atoms at rest and no spin. η is that tensor's asymmetry, from 0 to 1, and near 1 the sign of C_Q means little. Q is 2.85783 for ²H, −25.58 for ¹⁷O, 772 for ¹¹⁵In, 107 for ⁷¹Ga and 122 for ⁶⁷Zn, in mb (Pyykkö, Mol. Phys. 116, 1328, 2018), the last good to 8%. The cores are frozen, so their polarisation is left out. The atoms described are any H, any hydroxyl's O, the nearest metal to any H on metal and, where electrons are trapped, the nearby metal or pair of metals whose spheres gain most s electrons in r²SCAN. Beside an H, those must also match the metals that hold the electrons in our DFT code. If that leaves no O or no metal, the most changed one is added, which is that within 4 Å whose 1s level the defect moves most, up or down. In, Ga and Zn count as bonded to O within 2.65, 2.35 and 2.5 Å, and to H within 2.45, 2.2 and 2.25, and H to O within 1.3. Against PySCF's r²SCAN with all electrons in 11 small molecules, the gradients at In, Ga and Zn were on average 10 to 12% too small with the usual potentials, and 2 to 4% with semicore ones, which free the next s and p shells. With either they were about 4% too small at O, and 3% too large at H. In four cells of amorphous InGaZnO₄, semicore potentials raised In's by 10%, Ga's by 9% and Zn's by 4%. No value here is corrected for that. In five defects' cells with the usual potentials, a cutoff of 600 eV or four k-points moved an element's in r²SCAN by under 1% on average. No larger cell was tried, and no second code has repeated a film. Against seven measured couplings of Zn, Ga and O in crystalline oxides and hydroxides, r²SCAN's median miss was 20%, which misses our bar of 15%, LAK's 20% and HSE06's 18%. r²SCAN's were 20 to 26% too small at three Ga, 43% at the one Zn, and up to 17% too large at three O. With semicore potentials, which we tried afterwards, its median miss was 18%. We found none at In or H, or in a film. Sites with no such form, which can be most of them, give no value. Two sites that lead to one form count once, and a quantity is over those that have it in all its methods. The methods share their atoms, so they can agree on a difference that is only the sample's scatter."], "members": [{"member": "In:Ga:Zn = 1:0:2, cooled at 10 K/ps", "note": "Over 32 values, with a standard error of about 18. In 27, the form is shallow in r²SCAN, and may ionise in a larger cell. In 7, the form lies over another that a wider search found at its site. In 32, the form is of a sort that in HSE06 is almost never as stable as charge +1, except in Ga-rich films with no In. In 18, the form leaves a lasting rearrangement of the film.", "r²SCAN": 274.0, "LAK": 285.0, "HSE06": 293.0}, {"member": "In:Ga:Zn = 1:1:2, cooled at 30 K/ps", "note": "Over 29 values, with a standard error of about 18. In 18, the form leaves a lasting rearrangement of the film. In 29, the form is of a sort that in HSE06 is almost never as stable as charge +1, except in Ga-rich films with no In. In 1, the form relaxes to another structure in HSE06. In 18, the form is shallow in r²SCAN, and may ionise in a larger cell. In 7, the form lies over another that a wider search found at its site."}, {"member": "In:Ga:Zn = 1:3:2, cooled at 10 K/ps", "note": "Over 27 values, with a standard error of about 20. In 9, the form leaves a lasting rearrangement of the film. In 27, the form is of a sort that in HSE06 is almost never as stable as charge +1, except in Ga-rich films with no In. In 5, the form is shallow in r²SCAN, and may ionise in a larger cell. In 6, the form lies over another that a wider search found at its site.", "r²SCAN": 312.0, "LAK": 323.0, "HSE06": 332.0}]}, {"quantity": "the mean over a film of the size of ¹¹⁵In's C_Q at the most changed metal within 4 Å at charge +1, in MHz", "methods_and_checks": ["Plane-wave PAW DFT in VASP 6.6.1, with the potentials In_d, Ga_d_GW, Zn, O and H, at 450 eV, in a periodic amorphous cell of about 72 metal atoms, made self-consistent at the one k-point (¼, ¼, ¼). Each run begins with a rough one in PBEsol, which in a charged cell gives a BRMIX warning, as it starts from neutral atoms. Every run is a single point at a structure that r²SCAN relaxed in our DFT code, in a cell that a learned potential had quenched. A defect's structure is a minimum from a search about one site. It needn't be the lowest there, nor its charge the stable one. The cell has one defect for about 100 O, and a uniform background cancels any charge. Its O are matched to the perfect film's by the least movement, which also names any vacant site, and a distance from the defect is from the nearest of that site and its H. r²SCAN and LAK are meta-GGAs, and HSE06 is a screened hybrid. A quadrupole coupling, as NMR sees it, is C_Q = eQV_zz/h, where V_zz is the largest principal value in size of the electric field gradient at the nucleus, with the atoms at rest and no spin. η is that tensor's asymmetry, from 0 to 1, and near 1 the sign of C_Q means little. Q is 2.85783 for ²H, −25.58 for ¹⁷O, 772 for ¹¹⁵In, 107 for ⁷¹Ga and 122 for ⁶⁷Zn, in mb (Pyykkö, Mol. Phys. 116, 1328, 2018), the last good to 8%. The cores are frozen, so their polarisation is left out. The atoms described are any H, any hydroxyl's O, the nearest metal to any H on metal and, where electrons are trapped, the nearby metal or pair of metals whose spheres gain most s electrons in r²SCAN. Beside an H, those must also match the metals that hold the electrons in our DFT code. If that leaves no O or no metal, the most changed one is added, which is that within 4 Å whose 1s level the defect moves most, up or down. In, Ga and Zn count as bonded to O within 2.65, 2.35 and 2.5 Å, and to H within 2.45, 2.2 and 2.25, and H to O within 1.3. Against PySCF's r²SCAN with all electrons in 11 small molecules, the gradients at In, Ga and Zn were on average 10 to 12% too small with the usual potentials, and 2 to 4% with semicore ones, which free the next s and p shells. With either they were about 4% too small at O, and 3% too large at H. In four cells of amorphous InGaZnO₄, semicore potentials raised In's by 10%, Ga's by 9% and Zn's by 4%. No value here is corrected for that. In five defects' cells with the usual potentials, a cutoff of 600 eV or four k-points moved an element's in r²SCAN by under 1% on average. No larger cell was tried, and no second code has repeated a film. Against seven measured couplings of Zn, Ga and O in crystalline oxides and hydroxides, r²SCAN's median miss was 20%, which misses our bar of 15%, LAK's 20% and HSE06's 18%. r²SCAN's were 20 to 26% too small at three Ga, 43% at the one Zn, and up to 17% too large at three O. With semicore potentials, which we tried afterwards, its median miss was 18%. We found none at In or H, or in a film. Sites with no such form, which can be most of them, give no value. Two sites that lead to one form count once, and a quantity is over those that have it in all its methods. The methods share their atoms, so they can agree on a difference that is only the sample's scatter."], "members": [{"member": "In:Ga:Zn = 1:0:2, cooled at 10 K/ps", "note": "Over 6 values, with a standard error of about 29. In 1, the form lies over another that a wider search found at its site. In 2, the form leaves a lasting rearrangement of the film.", "r²SCAN": 205.0, "LAK": 204.0}, {"member": "In:Ga:Zn = 1:1:2, cooled at 30 K/ps", "note": "Over 6 values, with a standard error of about 37. In 2, the form leaves a lasting rearrangement of the film.", "r²SCAN": 189.0, "LAK": 188.0, "HSE06": 200.0}, {"member": "In:Ga:Zn = 1:3:2, cooled at 10 K/ps", "note": "Over 5 values, with a standard error of about 35. In 1, the form leaves a lasting rearrangement of the film.", "r²SCAN": 220.0, "LAK": 218.0, "HSE06": 230.0}]}, {"quantity": "the mean over a film of the size of ¹¹⁵In's C_Q at the nearest metal to an H on metal at charge −1, in MHz", "methods_and_checks": ["Plane-wave PAW DFT in VASP 6.6.1, with the potentials In_d, Ga_d_GW, Zn, O and H, at 450 eV, in a periodic amorphous cell of about 72 metal atoms, made self-consistent at the one k-point (¼, ¼, ¼). Each run begins with a rough one in PBEsol, which in a charged cell gives a BRMIX warning, as it starts from neutral atoms. Every run is a single point at a structure that r²SCAN relaxed in our DFT code, in a cell that a learned potential had quenched. A defect's structure is a minimum from a search about one site. It needn't be the lowest there, nor its charge the stable one. The cell has one defect for about 100 O, and a uniform background cancels any charge. Its O are matched to the perfect film's by the least movement, which also names any vacant site, and a distance from the defect is from the nearest of that site and its H. r²SCAN and LAK are meta-GGAs, and HSE06 is a screened hybrid. A quadrupole coupling, as NMR sees it, is C_Q = eQV_zz/h, where V_zz is the largest principal value in size of the electric field gradient at the nucleus, with the atoms at rest and no spin. η is that tensor's asymmetry, from 0 to 1, and near 1 the sign of C_Q means little. Q is 2.85783 for ²H, −25.58 for ¹⁷O, 772 for ¹¹⁵In, 107 for ⁷¹Ga and 122 for ⁶⁷Zn, in mb (Pyykkö, Mol. Phys. 116, 1328, 2018), the last good to 8%. The cores are frozen, so their polarisation is left out. The atoms described are any H, any hydroxyl's O, the nearest metal to any H on metal and, where electrons are trapped, the nearby metal or pair of metals whose spheres gain most s electrons in r²SCAN. Beside an H, those must also match the metals that hold the electrons in our DFT code. If that leaves no O or no metal, the most changed one is added, which is that within 4 Å whose 1s level the defect moves most, up or down. In, Ga and Zn count as bonded to O within 2.65, 2.35 and 2.5 Å, and to H within 2.45, 2.2 and 2.25, and H to O within 1.3. Against PySCF's r²SCAN with all electrons in 11 small molecules, the gradients at In, Ga and Zn were on average 10 to 12% too small with the usual potentials, and 2 to 4% with semicore ones, which free the next s and p shells. With either they were about 4% too small at O, and 3% too large at H. In four cells of amorphous InGaZnO₄, semicore potentials raised In's by 10%, Ga's by 9% and Zn's by 4%. No value here is corrected for that. In five defects' cells with the usual potentials, a cutoff of 600 eV or four k-points moved an element's in r²SCAN by under 1% on average. No larger cell was tried, and no second code has repeated a film. Against seven measured couplings of Zn, Ga and O in crystalline oxides and hydroxides, r²SCAN's median miss was 20%, which misses our bar of 15%, LAK's 20% and HSE06's 18%. r²SCAN's were 20 to 26% too small at three Ga, 43% at the one Zn, and up to 17% too large at three O. With semicore potentials, which we tried afterwards, its median miss was 18%. We found none at In or H, or in a film. Sites with no such form, which can be most of them, give no value. Two sites that lead to one form count once, and a quantity is over those that have it in all its methods. The methods share their atoms, so they can agree on a difference that is only the sample's scatter."], "members": [{"member": "In:Ga:Zn = 1:0:2, cooled at 10 K/ps", "note": "Over 4 values, with a standard error of about 16. In 4, the form is of a sort that usually isn't the lowest at this charge."}, {"member": "In:Ga:Zn = 1:3:2, cooled at 10 K/ps", "note": "Over 5 values, with a standard error of about 53. In 5, the form is of a sort that usually isn't the lowest at this charge. In 2, the form leaves a lasting rearrangement of the film."}]}, {"quantity": "the mean over a film of the size of ¹⁷O's C_Q at a hydroxyl's O at charge +1, in MHz", "methods_and_checks": ["Plane-wave PAW DFT in VASP 6.6.1, with the potentials In_d, Ga_d_GW, Zn, O and H, at 450 eV, in a periodic amorphous cell of about 72 metal atoms, made self-consistent at the one k-point (¼, ¼, ¼). Each run begins with a rough one in PBEsol, which in a charged cell gives a BRMIX warning, as it starts from neutral atoms. Every run is a single point at a structure that r²SCAN relaxed in our DFT code, in a cell that a learned potential had quenched. A defect's structure is a minimum from a search about one site. It needn't be the lowest there, nor its charge the stable one. The cell has one defect for about 100 O, and a uniform background cancels any charge. Its O are matched to the perfect film's by the least movement, which also names any vacant site, and a distance from the defect is from the nearest of that site and its H. r²SCAN and LAK are meta-GGAs, and HSE06 is a screened hybrid. A quadrupole coupling, as NMR sees it, is C_Q = eQV_zz/h, where V_zz is the largest principal value in size of the electric field gradient at the nucleus, with the atoms at rest and no spin. η is that tensor's asymmetry, from 0 to 1, and near 1 the sign of C_Q means little. Q is 2.85783 for ²H, −25.58 for ¹⁷O, 772 for ¹¹⁵In, 107 for ⁷¹Ga and 122 for ⁶⁷Zn, in mb (Pyykkö, Mol. Phys. 116, 1328, 2018), the last good to 8%. The cores are frozen, so their polarisation is left out. The atoms described are any H, any hydroxyl's O, the nearest metal to any H on metal and, where electrons are trapped, the nearby metal or pair of metals whose spheres gain most s electrons in r²SCAN. Beside an H, those must also match the metals that hold the electrons in our DFT code. If that leaves no O or no metal, the most changed one is added, which is that within 4 Å whose 1s level the defect moves most, up or down. In, Ga and Zn count as bonded to O within 2.65, 2.35 and 2.5 Å, and to H within 2.45, 2.2 and 2.25, and H to O within 1.3. Against PySCF's r²SCAN with all electrons in 11 small molecules, the gradients at In, Ga and Zn were on average 10 to 12% too small with the usual potentials, and 2 to 4% with semicore ones, which free the next s and p shells. With either they were about 4% too small at O, and 3% too large at H. In four cells of amorphous InGaZnO₄, semicore potentials raised In's by 10%, Ga's by 9% and Zn's by 4%. No value here is corrected for that. In five defects' cells with the usual potentials, a cutoff of 600 eV or four k-points moved an element's in r²SCAN by under 1% on average. No larger cell was tried, and no second code has repeated a film. Against seven measured couplings of Zn, Ga and O in crystalline oxides and hydroxides, r²SCAN's median miss was 20%, which misses our bar of 15%, LAK's 20% and HSE06's 18%. r²SCAN's were 20 to 26% too small at three Ga, 43% at the one Zn, and up to 17% too large at three O. With semicore potentials, which we tried afterwards, its median miss was 18%. We found none at In or H, or in a film. Sites with no such form, which can be most of them, give no value. Two sites that lead to one form count once, and a quantity is over those that have it in all its methods. The methods share their atoms, so they can agree on a difference that is only the sample's scatter."], "members": [{"member": "In:Ga:Zn = 1:0:2, cooled at 10 K/ps", "note": "Over 27 values, with a standard error of about 0.26. In 4, the form lies over another that a wider search found at its site. In 1, the form relaxes to another structure in HSE06. In 5, the form leaves a lasting rearrangement of the film.", "r²SCAN": 5.03, "LAK": 5.31, "HSE06": 5.07}, {"member": "In:Ga:Zn = 1:1:2, cooled at 30 K/ps", "note": "Over 34 values, with a standard error of about 0.20. In 3, the form lies over another that a wider search found at its site. In 7, the form leaves a lasting rearrangement of the film.", "r²SCAN": 5.5, "LAK": 5.7, "HSE06": 5.56}, {"member": "In:Ga:Zn = 1:3:2, cooled at 10 K/ps", "note": "Over 35 values, with a standard error of about 0.21. In 4, the form lies over another that a wider search found at its site. In 4, the form leaves a lasting rearrangement of the film.", "r²SCAN": 5.76, "LAK": 5.88, "HSE06": 5.83}], "agreement": {"margin": 0.37, "all methods": {"on_each_member's_sign": {"agree": 3, "disagree": 0}, "on_each_pair's_order": {"agree": 2, "disagree": 0, "too_close_to_tell": 1}}, "LAK against r²SCAN": {"on_each_member's_sign": {"agree": 3, "disagree": 0}, "on_each_pair's_order": {"agree": 2, "disagree": 0, "too_close_to_tell": 1}, "mean_difference": 0.2, "mean_absolute_difference_as_percent_of_the_mean_size": 3.7, "mean_absolute_difference_in_changes_between_members_as_percent_of_their_mean_size": 21.9}, "HSE06 against r²SCAN": {"on_each_member's_sign": {"agree": 3, "disagree": 0}, "on_each_pair's_order": {"agree": 2, "disagree": 0, "too_close_to_tell": 1}, "mean_difference": 0.0567, "mean_absolute_difference_as_percent_of_the_mean_size": 1.0, "mean_absolute_difference_in_changes_between_members_as_percent_of_their_mean_size": 4.1}}}, {"quantity": "the mean over a film of the size of ¹⁷O's C_Q at a hydroxyl's O at charge −1 (with two electrons trapped on metals), in MHz", "methods_and_checks": ["Plane-wave PAW DFT in VASP 6.6.1, with the potentials In_d, Ga_d_GW, Zn, O and H, at 450 eV, in a periodic amorphous cell of about 72 metal atoms, made self-consistent at the one k-point (¼, ¼, ¼). Each run begins with a rough one in PBEsol, which in a charged cell gives a BRMIX warning, as it starts from neutral atoms. Every run is a single point at a structure that r²SCAN relaxed in our DFT code, in a cell that a learned potential had quenched. A defect's structure is a minimum from a search about one site. It needn't be the lowest there, nor its charge the stable one. The cell has one defect for about 100 O, and a uniform background cancels any charge. Its O are matched to the perfect film's by the least movement, which also names any vacant site, and a distance from the defect is from the nearest of that site and its H. r²SCAN and LAK are meta-GGAs, and HSE06 is a screened hybrid. A quadrupole coupling, as NMR sees it, is C_Q = eQV_zz/h, where V_zz is the largest principal value in size of the electric field gradient at the nucleus, with the atoms at rest and no spin. η is that tensor's asymmetry, from 0 to 1, and near 1 the sign of C_Q means little. Q is 2.85783 for ²H, −25.58 for ¹⁷O, 772 for ¹¹⁵In, 107 for ⁷¹Ga and 122 for ⁶⁷Zn, in mb (Pyykkö, Mol. Phys. 116, 1328, 2018), the last good to 8%. The cores are frozen, so their polarisation is left out. The atoms described are any H, any hydroxyl's O, the nearest metal to any H on metal and, where electrons are trapped, the nearby metal or pair of metals whose spheres gain most s electrons in r²SCAN. Beside an H, those must also match the metals that hold the electrons in our DFT code. If that leaves no O or no metal, the most changed one is added, which is that within 4 Å whose 1s level the defect moves most, up or down. In, Ga and Zn count as bonded to O within 2.65, 2.35 and 2.5 Å, and to H within 2.45, 2.2 and 2.25, and H to O within 1.3. Against PySCF's r²SCAN with all electrons in 11 small molecules, the gradients at In, Ga and Zn were on average 10 to 12% too small with the usual potentials, and 2 to 4% with semicore ones, which free the next s and p shells. With either they were about 4% too small at O, and 3% too large at H. In four cells of amorphous InGaZnO₄, semicore potentials raised In's by 10%, Ga's by 9% and Zn's by 4%. No value here is corrected for that. In five defects' cells with the usual potentials, a cutoff of 600 eV or four k-points moved an element's in r²SCAN by under 1% on average. No larger cell was tried, and no second code has repeated a film. Against seven measured couplings of Zn, Ga and O in crystalline oxides and hydroxides, r²SCAN's median miss was 20%, which misses our bar of 15%, LAK's 20% and HSE06's 18%. r²SCAN's were 20 to 26% too small at three Ga, 43% at the one Zn, and up to 17% too large at three O. With semicore potentials, which we tried afterwards, its median miss was 18%. We found none at In or H, or in a film. Sites with no such form, which can be most of them, give no value. Two sites that lead to one form count once, and a quantity is over those that have it in all its methods. The methods share their atoms, so they can agree on a difference that is only the sample's scatter."], "members": [{"member": "In:Ga:Zn = 1:0:2, cooled at 10 K/ps", "note": "Over 29 values, with a standard error of about 0.22. In 24, the form is shallow in r²SCAN, and may ionise in a larger cell. In 7, the form lies over another that a wider search found at its site. In 29, the form is of a sort that in HSE06 is almost never as stable as charge +1, except in Ga-rich films with no In. In 17, the form leaves a lasting rearrangement of the film.", "r²SCAN": 5.53, "LAK": 5.83, "HSE06": 5.57}, {"member": "In:Ga:Zn = 1:1:2, cooled at 30 K/ps", "note": "Over 33 values, with a standard error of about 0.18. In 20, the form leaves a lasting rearrangement of the film. In 33, the form is of a sort that in HSE06 is almost never as stable as charge +1, except in Ga-rich films with no In. In 1, the form relaxes to another structure in HSE06. In 17, the form is shallow in r²SCAN, and may ionise in a larger cell. In 8, the form lies over another that a wider search found at its site.", "r²SCAN": 5.43, "LAK": 5.66, "HSE06": 5.49}, {"member": "In:Ga:Zn = 1:3:2, cooled at 10 K/ps", "note": "Over 33 values, with a standard error of about 0.20. In 33, the form is of a sort that in HSE06 is almost never as stable as charge +1, except in Ga-rich films with no In. In 13, the form leaves a lasting rearrangement of the film. In 5, the form is shallow in r²SCAN, and may ionise in a larger cell. In 8, the form lies over another that a wider search found at its site.", "r²SCAN": 5.9, "LAK": 6.06, "HSE06": 5.98}], "agreement": {"margin": 0.32, "all methods": {"on_each_member's_sign": {"agree": 3, "disagree": 0}, "on_each_pair's_order": {"agree": 1, "disagree": 0, "too_close_to_tell": 2}}, "LAK against r²SCAN": {"on_each_member's_sign": {"agree": 3, "disagree": 0}, "on_each_pair's_order": {"agree": 1, "disagree": 0, "too_close_to_tell": 2}, "mean_difference": 0.23, "mean_absolute_difference_as_percent_of_the_mean_size": 4.1, "mean_absolute_difference_in_changes_between_members_as_percent_of_their_mean_size": null}, "HSE06 against r²SCAN": {"on_each_member's_sign": {"agree": 3, "disagree": 0}, "on_each_pair's_order": {"agree": 2, "disagree": 0, "too_close_to_tell": 1}, "mean_difference": 0.06, "mean_absolute_difference_as_percent_of_the_mean_size": 1.1, "mean_absolute_difference_in_changes_between_members_as_percent_of_their_mean_size": null}}}, {"quantity": "the mean over a film of the size of ¹⁷O's C_Q at the most changed O within 4 Å at charge −1, in MHz", "methods_and_checks": ["Plane-wave PAW DFT in VASP 6.6.1, with the potentials In_d, Ga_d_GW, Zn, O and H, at 450 eV, in a periodic amorphous cell of about 72 metal atoms, made self-consistent at the one k-point (¼, ¼, ¼). Each run begins with a rough one in PBEsol, which in a charged cell gives a BRMIX warning, as it starts from neutral atoms. Every run is a single point at a structure that r²SCAN relaxed in our DFT code, in a cell that a learned potential had quenched. A defect's structure is a minimum from a search about one site. It needn't be the lowest there, nor its charge the stable one. The cell has one defect for about 100 O, and a uniform background cancels any charge. Its O are matched to the perfect film's by the least movement, which also names any vacant site, and a distance from the defect is from the nearest of that site and its H. r²SCAN and LAK are meta-GGAs, and HSE06 is a screened hybrid. A quadrupole coupling, as NMR sees it, is C_Q = eQV_zz/h, where V_zz is the largest principal value in size of the electric field gradient at the nucleus, with the atoms at rest and no spin. η is that tensor's asymmetry, from 0 to 1, and near 1 the sign of C_Q means little. Q is 2.85783 for ²H, −25.58 for ¹⁷O, 772 for ¹¹⁵In, 107 for ⁷¹Ga and 122 for ⁶⁷Zn, in mb (Pyykkö, Mol. Phys. 116, 1328, 2018), the last good to 8%. The cores are frozen, so their polarisation is left out. The atoms described are any H, any hydroxyl's O, the nearest metal to any H on metal and, where electrons are trapped, the nearby metal or pair of metals whose spheres gain most s electrons in r²SCAN. Beside an H, those must also match the metals that hold the electrons in our DFT code. If that leaves no O or no metal, the most changed one is added, which is that within 4 Å whose 1s level the defect moves most, up or down. In, Ga and Zn count as bonded to O within 2.65, 2.35 and 2.5 Å, and to H within 2.45, 2.2 and 2.25, and H to O within 1.3. Against PySCF's r²SCAN with all electrons in 11 small molecules, the gradients at In, Ga and Zn were on average 10 to 12% too small with the usual potentials, and 2 to 4% with semicore ones, which free the next s and p shells. With either they were about 4% too small at O, and 3% too large at H. In four cells of amorphous InGaZnO₄, semicore potentials raised In's by 10%, Ga's by 9% and Zn's by 4%. No value here is corrected for that. In five defects' cells with the usual potentials, a cutoff of 600 eV or four k-points moved an element's in r²SCAN by under 1% on average. No larger cell was tried, and no second code has repeated a film. Against seven measured couplings of Zn, Ga and O in crystalline oxides and hydroxides, r²SCAN's median miss was 20%, which misses our bar of 15%, LAK's 20% and HSE06's 18%. r²SCAN's were 20 to 26% too small at three Ga, 43% at the one Zn, and up to 17% too large at three O. With semicore potentials, which we tried afterwards, its median miss was 18%. We found none at In or H, or in a film. Sites with no such form, which can be most of them, give no value. Two sites that lead to one form count once, and a quantity is over those that have it in all its methods. The methods share their atoms, so they can agree on a difference that is only the sample's scatter."], "members": [{"member": "In:Ga:Zn = 1:0:2, cooled at 10 K/ps", "note": "Over 28 values, with a standard error of about 0.25. In 8, the form leaves a lasting rearrangement of the film. In 28, the form is of a sort that usually isn't the lowest at this charge. In 2, the form is shallow in r²SCAN, and may ionise in a larger cell. In 2, the form relaxes to another structure in HSE06.", "r²SCAN": 3.01, "LAK": 2.84, "HSE06": 3.17}, {"member": "In:Ga:Zn = 1:1:2, cooled at 30 K/ps", "note": "Over 33 values, with a standard error of about 0.22. In 33, the form is of a sort that usually isn't the lowest at this charge. In 13, the form leaves a lasting rearrangement of the film. In 1, the form lies over another that a wider search found at its site.", "r²SCAN": 3.5, "LAK": 3.28, "HSE06": 3.66}, {"member": "In:Ga:Zn = 1:3:2, cooled at 10 K/ps", "note": "Over 31 values, with a standard error of about 0.24. In 31, the form is of a sort that usually isn't the lowest at this charge. In 1, the form relaxes to another structure in HSE06. In 8, the form leaves a lasting rearrangement of the film. In 1, the form lies over another that a wider search found at its site.", "r²SCAN": 3.9, "LAK": 3.68, "HSE06": 4.03}], "agreement": {"margin": 0.35, "all methods": {"on_each_member's_sign": {"agree": 3, "disagree": 0}, "on_each_pair's_order": {"agree": 3, "disagree": 0}}, "LAK against r²SCAN": {"on_each_member's_sign": {"agree": 3, "disagree": 0}, "on_each_pair's_order": {"agree": 3, "disagree": 0}, "mean_difference": -0.203, "mean_absolute_difference_as_percent_of_the_mean_size": 5.9, "mean_absolute_difference_in_changes_between_members_as_percent_of_their_mean_size": 5.6}, "HSE06 against r²SCAN": {"on_each_member's_sign": {"agree": 3, "disagree": 0}, "on_each_pair's_order": {"agree": 3, "disagree": 0}, "mean_difference": 0.15, "mean_absolute_difference_as_percent_of_the_mean_size": 4.3, "mean_absolute_difference_in_changes_between_members_as_percent_of_their_mean_size": 3.4}}}, {"quantity": "the mean over a film of the size of ⁶⁷Zn's C_Q at a metal with a share of the trapped electrons at charge −1 (with two electrons trapped on metals), in MHz", "methods_and_checks": ["Plane-wave PAW DFT in VASP 6.6.1, with the potentials In_d, Ga_d_GW, Zn, O and H, at 450 eV, in a periodic amorphous cell of about 72 metal atoms, made self-consistent at the one k-point (¼, ¼, ¼). Each run begins with a rough one in PBEsol, which in a charged cell gives a BRMIX warning, as it starts from neutral atoms. Every run is a single point at a structure that r²SCAN relaxed in our DFT code, in a cell that a learned potential had quenched. A defect's structure is a minimum from a search about one site. It needn't be the lowest there, nor its charge the stable one. The cell has one defect for about 100 O, and a uniform background cancels any charge. Its O are matched to the perfect film's by the least movement, which also names any vacant site, and a distance from the defect is from the nearest of that site and its H. r²SCAN and LAK are meta-GGAs, and HSE06 is a screened hybrid. A quadrupole coupling, as NMR sees it, is C_Q = eQV_zz/h, where V_zz is the largest principal value in size of the electric field gradient at the nucleus, with the atoms at rest and no spin. η is that tensor's asymmetry, from 0 to 1, and near 1 the sign of C_Q means little. Q is 2.85783 for ²H, −25.58 for ¹⁷O, 772 for ¹¹⁵In, 107 for ⁷¹Ga and 122 for ⁶⁷Zn, in mb (Pyykkö, Mol. Phys. 116, 1328, 2018), the last good to 8%. The cores are frozen, so their polarisation is left out. The atoms described are any H, any hydroxyl's O, the nearest metal to any H on metal and, where electrons are trapped, the nearby metal or pair of metals whose spheres gain most s electrons in r²SCAN. Beside an H, those must also match the metals that hold the electrons in our DFT code. If that leaves no O or no metal, the most changed one is added, which is that within 4 Å whose 1s level the defect moves most, up or down. In, Ga and Zn count as bonded to O within 2.65, 2.35 and 2.5 Å, and to H within 2.45, 2.2 and 2.25, and H to O within 1.3. Against PySCF's r²SCAN with all electrons in 11 small molecules, the gradients at In, Ga and Zn were on average 10 to 12% too small with the usual potentials, and 2 to 4% with semicore ones, which free the next s and p shells. With either they were about 4% too small at O, and 3% too large at H. In four cells of amorphous InGaZnO₄, semicore potentials raised In's by 10%, Ga's by 9% and Zn's by 4%. No value here is corrected for that. In five defects' cells with the usual potentials, a cutoff of 600 eV or four k-points moved an element's in r²SCAN by under 1% on average. No larger cell was tried, and no second code has repeated a film. Against seven measured couplings of Zn, Ga and O in crystalline oxides and hydroxides, r²SCAN's median miss was 20%, which misses our bar of 15%, LAK's 20% and HSE06's 18%. r²SCAN's were 20 to 26% too small at three Ga, 43% at the one Zn, and up to 17% too large at three O. With semicore potentials, which we tried afterwards, its median miss was 18%. We found none at In or H, or in a film. Sites with no such form, which can be most of them, give no value. Two sites that lead to one form count once, and a quantity is over those that have it in all its methods. The methods share their atoms, so they can agree on a difference that is only the sample's scatter."], "members": [{"member": "In:Ga:Zn = 1:0:2, cooled at 10 K/ps", "note": "Over 16 values, with a standard error of about 1.8. In 13, the form is shallow in r²SCAN, and may ionise in a larger cell. In 4, the form lies over another that a wider search found at its site. In 16, the form is of a sort that in HSE06 is almost never as stable as charge +1, except in Ga-rich films with no In. In 10, the form leaves a lasting rearrangement of the film.", "r²SCAN": 19.5, "LAK": 20.0, "HSE06": 20.2}, {"member": "In:Ga:Zn = 1:1:2, cooled at 30 K/ps", "note": "Over 11 values, with a standard error of about 1.9. In 5, the form lies over another that a wider search found at its site. In 11, the form is of a sort that in HSE06 is almost never as stable as charge +1, except in Ga-rich films with no In. In 7, the form leaves a lasting rearrangement of the film. In 3, the form is shallow in r²SCAN, and may ionise in a larger cell.", "r²SCAN": 21.7, "HSE06": 22.6}, {"member": "In:Ga:Zn = 1:3:2, cooled at 10 K/ps", "note": "Over 6 values, with a standard error of about 3.0. In 3, the form leaves a lasting rearrangement of the film. In 6, the form is of a sort that in HSE06 is almost never as stable as charge +1, except in Ga-rich films with no In. In 1, the form lies over another that a wider search found at its site.", "LAK": 23.0, "HSE06": 23.2}]}, {"quantity": "the mean over a film of the size of ⁶⁷Zn's C_Q at the most changed metal within 4 Å at charge +1, in MHz", "methods_and_checks": ["Plane-wave PAW DFT in VASP 6.6.1, with the potentials In_d, Ga_d_GW, Zn, O and H, at 450 eV, in a periodic amorphous cell of about 72 metal atoms, made self-consistent at the one k-point (¼, ¼, ¼). Each run begins with a rough one in PBEsol, which in a charged cell gives a BRMIX warning, as it starts from neutral atoms. Every run is a single point at a structure that r²SCAN relaxed in our DFT code, in a cell that a learned potential had quenched. A defect's structure is a minimum from a search about one site. It needn't be the lowest there, nor its charge the stable one. The cell has one defect for about 100 O, and a uniform background cancels any charge. Its O are matched to the perfect film's by the least movement, which also names any vacant site, and a distance from the defect is from the nearest of that site and its H. r²SCAN and LAK are meta-GGAs, and HSE06 is a screened hybrid. A quadrupole coupling, as NMR sees it, is C_Q = eQV_zz/h, where V_zz is the largest principal value in size of the electric field gradient at the nucleus, with the atoms at rest and no spin. η is that tensor's asymmetry, from 0 to 1, and near 1 the sign of C_Q means little. Q is 2.85783 for ²H, −25.58 for ¹⁷O, 772 for ¹¹⁵In, 107 for ⁷¹Ga and 122 for ⁶⁷Zn, in mb (Pyykkö, Mol. Phys. 116, 1328, 2018), the last good to 8%. The cores are frozen, so their polarisation is left out. The atoms described are any H, any hydroxyl's O, the nearest metal to any H on metal and, where electrons are trapped, the nearby metal or pair of metals whose spheres gain most s electrons in r²SCAN. Beside an H, those must also match the metals that hold the electrons in our DFT code. If that leaves no O or no metal, the most changed one is added, which is that within 4 Å whose 1s level the defect moves most, up or down. In, Ga and Zn count as bonded to O within 2.65, 2.35 and 2.5 Å, and to H within 2.45, 2.2 and 2.25, and H to O within 1.3. Against PySCF's r²SCAN with all electrons in 11 small molecules, the gradients at In, Ga and Zn were on average 10 to 12% too small with the usual potentials, and 2 to 4% with semicore ones, which free the next s and p shells. With either they were about 4% too small at O, and 3% too large at H. In four cells of amorphous InGaZnO₄, semicore potentials raised In's by 10%, Ga's by 9% and Zn's by 4%. No value here is corrected for that. In five defects' cells with the usual potentials, a cutoff of 600 eV or four k-points moved an element's in r²SCAN by under 1% on average. No larger cell was tried, and no second code has repeated a film. Against seven measured couplings of Zn, Ga and O in crystalline oxides and hydroxides, r²SCAN's median miss was 20%, which misses our bar of 15%, LAK's 20% and HSE06's 18%. r²SCAN's were 20 to 26% too small at three Ga, 43% at the one Zn, and up to 17% too large at three O. With semicore potentials, which we tried afterwards, its median miss was 18%. We found none at In or H, or in a film. Sites with no such form, which can be most of them, give no value. Two sites that lead to one form count once, and a quantity is over those that have it in all its methods. The methods share their atoms, so they can agree on a difference that is only the sample's scatter."], "members": [{"member": "In:Ga:Zn = 1:0:2, cooled at 10 K/ps", "note": "Over 21 values, with a standard error of about 2.2. In 3, the form lies over another that a wider search found at its site. In 1, the form relaxes to another structure in HSE06. In 3, the form leaves a lasting rearrangement of the film.", "r²SCAN": 23.2, "LAK": 23.6, "HSE06": 23.8}, {"member": "In:Ga:Zn = 1:1:2, cooled at 30 K/ps", "note": "Over 17 values, with a standard error of about 2.2. In 3, the form lies over another that a wider search found at its site. In 4, the form leaves a lasting rearrangement of the film.", "r²SCAN": 23.0, "LAK": 23.4, "HSE06": 23.6}, {"member": "In:Ga:Zn = 1:3:2, cooled at 10 K/ps", "note": "Over 15 values, with a standard error of about 2.9. In 1, the form lies over another that a wider search found at its site. In 1, the form leaves a lasting rearrangement of the film.", "r²SCAN": 28.0, "LAK": 28.5, "HSE06": 28.6}], "agreement": {"margin": 4.0, "all methods": {"on_each_member's_sign": {"agree": 3, "disagree": 0}, "on_each_pair's_order": {"agree": 2, "disagree": 0, "too_close_to_tell": 1}}, "LAK against r²SCAN": {"on_each_member's_sign": {"agree": 3, "disagree": 0}, "on_each_pair's_order": {"agree": 2, "disagree": 0, "too_close_to_tell": 1}, "mean_difference": 0.433, "mean_absolute_difference_as_percent_of_the_mean_size": 1.8, "mean_absolute_difference_in_changes_between_members_as_percent_of_their_mean_size": null}, "HSE06 against r²SCAN": {"on_each_member's_sign": {"agree": 3, "disagree": 0}, "on_each_pair's_order": {"agree": 2, "disagree": 0, "too_close_to_tell": 1}, "mean_difference": 0.6, "mean_absolute_difference_as_percent_of_the_mean_size": 2.4, "mean_absolute_difference_in_changes_between_members_as_percent_of_their_mean_size": null}}}, {"quantity": "the mean over a film of the size of ⁶⁷Zn's C_Q at the nearest metal to an H on metal at charge −1, in MHz", "methods_and_checks": ["Plane-wave PAW DFT in VASP 6.6.1, with the potentials In_d, Ga_d_GW, Zn, O and H, at 450 eV, in a periodic amorphous cell of about 72 metal atoms, made self-consistent at the one k-point (¼, ¼, ¼). Each run begins with a rough one in PBEsol, which in a charged cell gives a BRMIX warning, as it starts from neutral atoms. Every run is a single point at a structure that r²SCAN relaxed in our DFT code, in a cell that a learned potential had quenched. A defect's structure is a minimum from a search about one site. It needn't be the lowest there, nor its charge the stable one. The cell has one defect for about 100 O, and a uniform background cancels any charge. Its O are matched to the perfect film's by the least movement, which also names any vacant site, and a distance from the defect is from the nearest of that site and its H. r²SCAN and LAK are meta-GGAs, and HSE06 is a screened hybrid. A quadrupole coupling, as NMR sees it, is C_Q = eQV_zz/h, where V_zz is the largest principal value in size of the electric field gradient at the nucleus, with the atoms at rest and no spin. η is that tensor's asymmetry, from 0 to 1, and near 1 the sign of C_Q means little. Q is 2.85783 for ²H, −25.58 for ¹⁷O, 772 for ¹¹⁵In, 107 for ⁷¹Ga and 122 for ⁶⁷Zn, in mb (Pyykkö, Mol. Phys. 116, 1328, 2018), the last good to 8%. The cores are frozen, so their polarisation is left out. The atoms described are any H, any hydroxyl's O, the nearest metal to any H on metal and, where electrons are trapped, the nearby metal or pair of metals whose spheres gain most s electrons in r²SCAN. Beside an H, those must also match the metals that hold the electrons in our DFT code. If that leaves no O or no metal, the most changed one is added, which is that within 4 Å whose 1s level the defect moves most, up or down. In, Ga and Zn count as bonded to O within 2.65, 2.35 and 2.5 Å, and to H within 2.45, 2.2 and 2.25, and H to O within 1.3. Against PySCF's r²SCAN with all electrons in 11 small molecules, the gradients at In, Ga and Zn were on average 10 to 12% too small with the usual potentials, and 2 to 4% with semicore ones, which free the next s and p shells. With either they were about 4% too small at O, and 3% too large at H. In four cells of amorphous InGaZnO₄, semicore potentials raised In's by 10%, Ga's by 9% and Zn's by 4%. No value here is corrected for that. In five defects' cells with the usual potentials, a cutoff of 600 eV or four k-points moved an element's in r²SCAN by under 1% on average. No larger cell was tried, and no second code has repeated a film. Against seven measured couplings of Zn, Ga and O in crystalline oxides and hydroxides, r²SCAN's median miss was 20%, which misses our bar of 15%, LAK's 20% and HSE06's 18%. r²SCAN's were 20 to 26% too small at three Ga, 43% at the one Zn, and up to 17% too large at three O. With semicore potentials, which we tried afterwards, its median miss was 18%. We found none at In or H, or in a film. Sites with no such form, which can be most of them, give no value. Two sites that lead to one form count once, and a quantity is over those that have it in all its methods. The methods share their atoms, so they can agree on a difference that is only the sample's scatter."], "members": [{"member": "In:Ga:Zn = 1:0:2, cooled at 10 K/ps", "note": "Over 24 values, with a standard error of about 1.4. In 8, the form leaves a lasting rearrangement of the film. In 24, the form is of a sort that usually isn't the lowest at this charge. In 2, the form is shallow in r²SCAN, and may ionise in a larger cell. In 2, the form relaxes to another structure in HSE06.", "r²SCAN": 18.8, "LAK": 19.2, "HSE06": 19.4}, {"member": "In:Ga:Zn = 1:1:2, cooled at 30 K/ps", "note": "Over 22 values, with a standard error of about 2.0. In 22, the form is of a sort that usually isn't the lowest at this charge. In 8, the form leaves a lasting rearrangement of the film. In 1, the form lies over another that a wider search found at its site."}, {"member": "In:Ga:Zn = 1:3:2, cooled at 10 K/ps", "note": "Over 14 values, with a standard error of about 2.4. In 14, the form is of a sort that usually isn't the lowest at this charge. In 1, the form relaxes to another structure in HSE06. In 3, the form leaves a lasting rearrangement of the film."}]}, {"quantity": "the mean over a film of the size of ⁷¹Ga's C_Q at a metal with a share of the trapped electrons at charge −1 (with two electrons trapped on metals), in MHz", "methods_and_checks": ["Plane-wave PAW DFT in VASP 6.6.1, with the potentials In_d, Ga_d_GW, Zn, O and H, at 450 eV, in a periodic amorphous cell of about 72 metal atoms, made self-consistent at the one k-point (¼, ¼, ¼). Each run begins with a rough one in PBEsol, which in a charged cell gives a BRMIX warning, as it starts from neutral atoms. Every run is a single point at a structure that r²SCAN relaxed in our DFT code, in a cell that a learned potential had quenched. A defect's structure is a minimum from a search about one site. It needn't be the lowest there, nor its charge the stable one. The cell has one defect for about 100 O, and a uniform background cancels any charge. Its O are matched to the perfect film's by the least movement, which also names any vacant site, and a distance from the defect is from the nearest of that site and its H. r²SCAN and LAK are meta-GGAs, and HSE06 is a screened hybrid. A quadrupole coupling, as NMR sees it, is C_Q = eQV_zz/h, where V_zz is the largest principal value in size of the electric field gradient at the nucleus, with the atoms at rest and no spin. η is that tensor's asymmetry, from 0 to 1, and near 1 the sign of C_Q means little. Q is 2.85783 for ²H, −25.58 for ¹⁷O, 772 for ¹¹⁵In, 107 for ⁷¹Ga and 122 for ⁶⁷Zn, in mb (Pyykkö, Mol. Phys. 116, 1328, 2018), the last good to 8%. The cores are frozen, so their polarisation is left out. The atoms described are any H, any hydroxyl's O, the nearest metal to any H on metal and, where electrons are trapped, the nearby metal or pair of metals whose spheres gain most s electrons in r²SCAN. Beside an H, those must also match the metals that hold the electrons in our DFT code. If that leaves no O or no metal, the most changed one is added, which is that within 4 Å whose 1s level the defect moves most, up or down. In, Ga and Zn count as bonded to O within 2.65, 2.35 and 2.5 Å, and to H within 2.45, 2.2 and 2.25, and H to O within 1.3. Against PySCF's r²SCAN with all electrons in 11 small molecules, the gradients at In, Ga and Zn were on average 10 to 12% too small with the usual potentials, and 2 to 4% with semicore ones, which free the next s and p shells. With either they were about 4% too small at O, and 3% too large at H. In four cells of amorphous InGaZnO₄, semicore potentials raised In's by 10%, Ga's by 9% and Zn's by 4%. No value here is corrected for that. In five defects' cells with the usual potentials, a cutoff of 600 eV or four k-points moved an element's in r²SCAN by under 1% on average. No larger cell was tried, and no second code has repeated a film. Against seven measured couplings of Zn, Ga and O in crystalline oxides and hydroxides, r²SCAN's median miss was 20%, which misses our bar of 15%, LAK's 20% and HSE06's 18%. r²SCAN's were 20 to 26% too small at three Ga, 43% at the one Zn, and up to 17% too large at three O. With semicore potentials, which we tried afterwards, its median miss was 18%. We found none at In or H, or in a film. Sites with no such form, which can be most of them, give no value. Two sites that lead to one form count once, and a quantity is over those that have it in all its methods. The methods share their atoms, so they can agree on a difference that is only the sample's scatter."], "members": [{"member": "In:Ga:Zn = 1:1:2, cooled at 30 K/ps", "note": "Over 8 values, with a standard error of about 2.3. In 6, the form leaves a lasting rearrangement of the film. In 8, the form is of a sort that in HSE06 is almost never as stable as charge +1, except in Ga-rich films with no In. In 1, the form relaxes to another structure in HSE06. In 2, the form is shallow in r²SCAN, and may ionise in a larger cell.", "r²SCAN": 21.2, "LAK": 22.0}, {"member": "In:Ga:Zn = 1:3:2, cooled at 10 K/ps", "note": "Over 20 values, with a standard error of about 1.8. In 20, the form is of a sort that in HSE06 is almost never as stable as charge +1, except in Ga-rich films with no In. In 10, the form leaves a lasting rearrangement of the film. In 6, the form lies over another that a wider search found at its site.", "r²SCAN": 22.8, "LAK": 24.0, "HSE06": 23.8}]}, {"quantity": "the mean over a film of the size of ⁷¹Ga's C_Q at the most changed metal within 4 Å at charge +1, in MHz", "methods_and_checks": ["Plane-wave PAW DFT in VASP 6.6.1, with the potentials In_d, Ga_d_GW, Zn, O and H, at 450 eV, in a periodic amorphous cell of about 72 metal atoms, made self-consistent at the one k-point (¼, ¼, ¼). Each run begins with a rough one in PBEsol, which in a charged cell gives a BRMIX warning, as it starts from neutral atoms. Every run is a single point at a structure that r²SCAN relaxed in our DFT code, in a cell that a learned potential had quenched. A defect's structure is a minimum from a search about one site. It needn't be the lowest there, nor its charge the stable one. The cell has one defect for about 100 O, and a uniform background cancels any charge. Its O are matched to the perfect film's by the least movement, which also names any vacant site, and a distance from the defect is from the nearest of that site and its H. r²SCAN and LAK are meta-GGAs, and HSE06 is a screened hybrid. A quadrupole coupling, as NMR sees it, is C_Q = eQV_zz/h, where V_zz is the largest principal value in size of the electric field gradient at the nucleus, with the atoms at rest and no spin. η is that tensor's asymmetry, from 0 to 1, and near 1 the sign of C_Q means little. Q is 2.85783 for ²H, −25.58 for ¹⁷O, 772 for ¹¹⁵In, 107 for ⁷¹Ga and 122 for ⁶⁷Zn, in mb (Pyykkö, Mol. Phys. 116, 1328, 2018), the last good to 8%. The cores are frozen, so their polarisation is left out. The atoms described are any H, any hydroxyl's O, the nearest metal to any H on metal and, where electrons are trapped, the nearby metal or pair of metals whose spheres gain most s electrons in r²SCAN. Beside an H, those must also match the metals that hold the electrons in our DFT code. If that leaves no O or no metal, the most changed one is added, which is that within 4 Å whose 1s level the defect moves most, up or down. In, Ga and Zn count as bonded to O within 2.65, 2.35 and 2.5 Å, and to H within 2.45, 2.2 and 2.25, and H to O within 1.3. Against PySCF's r²SCAN with all electrons in 11 small molecules, the gradients at In, Ga and Zn were on average 10 to 12% too small with the usual potentials, and 2 to 4% with semicore ones, which free the next s and p shells. With either they were about 4% too small at O, and 3% too large at H. In four cells of amorphous InGaZnO₄, semicore potentials raised In's by 10%, Ga's by 9% and Zn's by 4%. No value here is corrected for that. In five defects' cells with the usual potentials, a cutoff of 600 eV or four k-points moved an element's in r²SCAN by under 1% on average. No larger cell was tried, and no second code has repeated a film. Against seven measured couplings of Zn, Ga and O in crystalline oxides and hydroxides, r²SCAN's median miss was 20%, which misses our bar of 15%, LAK's 20% and HSE06's 18%. r²SCAN's were 20 to 26% too small at three Ga, 43% at the one Zn, and up to 17% too large at three O. With semicore potentials, which we tried afterwards, its median miss was 18%. We found none at In or H, or in a film. Sites with no such form, which can be most of them, give no value. Two sites that lead to one form count once, and a quantity is over those that have it in all its methods. The methods share their atoms, so they can agree on a difference that is only the sample's scatter."], "members": [{"member": "In:Ga:Zn = 1:1:2, cooled at 30 K/ps", "note": "Over 11 values, with a standard error of about 1.8. In 1, the form leaves a lasting rearrangement of the film.", "r²SCAN": 17.1, "LAK": 17.2, "HSE06": 17.9}, {"member": "In:Ga:Zn = 1:3:2, cooled at 10 K/ps", "note": "Over 15 values, with a standard error of about 2.1. In 3, the form lies over another that a wider search found at its site. In 2, the form leaves a lasting rearrangement of the film.", "r²SCAN": 17.4, "LAK": 17.5, "HSE06": 18.1}], "agreement": {"margin": 2.9, "all methods": {"on_each_member's_sign": {"agree": 2, "disagree": 0}, "on_each_pair's_order": {"agree": 0, "disagree": 0, "too_close_to_tell": 1}}, "LAK against r²SCAN": {"on_each_member's_sign": {"agree": 2, "disagree": 0}, "on_each_pair's_order": {"agree": 0, "disagree": 0, "too_close_to_tell": 1}, "mean_difference": 0.1, "mean_absolute_difference_as_percent_of_the_mean_size": 0.6, "mean_absolute_difference_in_changes_between_members_as_percent_of_their_mean_size": null}, "HSE06 against r²SCAN": {"on_each_member's_sign": {"agree": 2, "disagree": 0}, "on_each_pair's_order": {"agree": 0, "disagree": 0, "too_close_to_tell": 1}, "mean_difference": 0.75, "mean_absolute_difference_as_percent_of_the_mean_size": 4.3, "mean_absolute_difference_in_changes_between_members_as_percent_of_their_mean_size": null}}}, {"quantity": "the mean over a film of the size of ⁷¹Ga's C_Q at the nearest metal to an H on metal at charge −1, in MHz", "methods_and_checks": ["Plane-wave PAW DFT in VASP 6.6.1, with the potentials In_d, Ga_d_GW, Zn, O and H, at 450 eV, in a periodic amorphous cell of about 72 metal atoms, made self-consistent at the one k-point (¼, ¼, ¼). Each run begins with a rough one in PBEsol, which in a charged cell gives a BRMIX warning, as it starts from neutral atoms. Every run is a single point at a structure that r²SCAN relaxed in our DFT code, in a cell that a learned potential had quenched. A defect's structure is a minimum from a search about one site. It needn't be the lowest there, nor its charge the stable one. The cell has one defect for about 100 O, and a uniform background cancels any charge. Its O are matched to the perfect film's by the least movement, which also names any vacant site, and a distance from the defect is from the nearest of that site and its H. r²SCAN and LAK are meta-GGAs, and HSE06 is a screened hybrid. A quadrupole coupling, as NMR sees it, is C_Q = eQV_zz/h, where V_zz is the largest principal value in size of the electric field gradient at the nucleus, with the atoms at rest and no spin. η is that tensor's asymmetry, from 0 to 1, and near 1 the sign of C_Q means little. Q is 2.85783 for ²H, −25.58 for ¹⁷O, 772 for ¹¹⁵In, 107 for ⁷¹Ga and 122 for ⁶⁷Zn, in mb (Pyykkö, Mol. Phys. 116, 1328, 2018), the last good to 8%. The cores are frozen, so their polarisation is left out. The atoms described are any H, any hydroxyl's O, the nearest metal to any H on metal and, where electrons are trapped, the nearby metal or pair of metals whose spheres gain most s electrons in r²SCAN. Beside an H, those must also match the metals that hold the electrons in our DFT code. If that leaves no O or no metal, the most changed one is added, which is that within 4 Å whose 1s level the defect moves most, up or down. In, Ga and Zn count as bonded to O within 2.65, 2.35 and 2.5 Å, and to H within 2.45, 2.2 and 2.25, and H to O within 1.3. Against PySCF's r²SCAN with all electrons in 11 small molecules, the gradients at In, Ga and Zn were on average 10 to 12% too small with the usual potentials, and 2 to 4% with semicore ones, which free the next s and p shells. With either they were about 4% too small at O, and 3% too large at H. In four cells of amorphous InGaZnO₄, semicore potentials raised In's by 10%, Ga's by 9% and Zn's by 4%. No value here is corrected for that. In five defects' cells with the usual potentials, a cutoff of 600 eV or four k-points moved an element's in r²SCAN by under 1% on average. No larger cell was tried, and no second code has repeated a film. Against seven measured couplings of Zn, Ga and O in crystalline oxides and hydroxides, r²SCAN's median miss was 20%, which misses our bar of 15%, LAK's 20% and HSE06's 18%. r²SCAN's were 20 to 26% too small at three Ga, 43% at the one Zn, and up to 17% too large at three O. With semicore potentials, which we tried afterwards, its median miss was 18%. We found none at In or H, or in a film. Sites with no such form, which can be most of them, give no value. Two sites that lead to one form count once, and a quantity is over those that have it in all its methods. The methods share their atoms, so they can agree on a difference that is only the sample's scatter."], "members": [{"member": "In:Ga:Zn = 1:1:2, cooled at 30 K/ps", "note": "Over 9 values, with a standard error of about 0.7. In 9, the form is of a sort that usually isn't the lowest at this charge. In 3, the form leaves a lasting rearrangement of the film.", "r²SCAN": 17.5, "LAK": 17.6, "HSE06": 18.0}, {"member": "In:Ga:Zn = 1:3:2, cooled at 10 K/ps", "note": "Over 12 values, with a standard error of about 2.3. In 12, the form is of a sort that usually isn't the lowest at this charge. In 1, the form lies over another that a wider search found at its site. In 3, the form leaves a lasting rearrangement of the film."}]}]}